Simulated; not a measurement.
{"formula": "TiSi2", "space_group": "Fddd", "property": "relaxed structure and formation energy", "method": {"name": "r²SCAN", "program": "dft", "known_error": "On alloys and other crystals with few anions or none in our tests, it missed measured formation enthalpies by 0.05 eV per atom and volumes by 1.5% on average."}, "notes": ["A learned potential took the relaxation's first steps, and DFT finished it. No distortion of lower symmetry was looked for, except any that an order of spins or orbitals brings, so the crystal may be unstable against one.", "The hull is built from a list of measured and predicted phases of these elements, in the same method. Most of those were relaxed by a learned potential and then loosely by DFT, which in a few left the potential's cell as it was.", "In our tests the cohesive energies of 22 transition metals missed by 0.4 eV per atom on average, and a compound carries its elements' errors in proportion.", "The states at the Fermi level are averaged over about 0.1 eV.", "The formation energy is relative to ω-Ti (lower in r²SCAN than its usual form) and diamond Si.", "A real form can lie above another if it is made at high pressure or temperature. DFT can also misrank two forms, as r²SCAN puts rutile above anatase, and hcp Co above bcc."], "values": {"formation_energy_eV_per_atom": -0.524, "energy_above_hull_meV_per_atom": 23, "cohesive_energy_eV_per_atom": 5.2, "band_gap_eV": 0.0, "states_at_fermi_level_per_eV_per_atom": 0.35, "unenhanced_sommerfeld_coefficient_mJ_per_K2_per_mol_of_atoms": 0.83, "density_g_per_cm3": 4.12, "volume_Å3_per_atom": 13.97, "magnetic_order": "none", "dimensions_of_bonding": 3, "is_polar": false, "nearest_neighbours_Å": {"Si–Si": 2.52, "Ti–Si": 2.54}, "neighbours": {"Ti": "10 Si (4 at 2.54, 4 at 2.74 and 2 at 2.78 Å) and 4 Ti at 3.19 Å", "Si": "5 Si (2 at 2.52, 1 at 2.68 and 2 at 2.79 Å) and 5 Ti (2 at 2.54, 2 at 2.74 and 1 at 2.78 Å)"}, "lowest_mixture_of_other_formulas": [{"formula": "TiSi", "space_group": "Pnma", "share_of_atoms": 0.667, "formation_energy_eV_per_atom": -0.796, "structure_is_from": "the Materials Project"}, {"formula": "Si", "share_of_atoms": 0.333}], "energy_above_that_mixture_meV_per_atom": 7}, "measured": ["Measured at an unlisted temperature: a = 4.800 Å, b = 8.268 Å and c = 8.552 Å (Materials Research Society Symposia Proceedings 646 N4.3.1, 2001; COD 1532210). The relaxed volume is 1.2% smaller. In the measured cell, the relaxed fractional coordinates put every atom within 0.01 Å of its measured place.", "The measured enthalpy of formation is −0.59 ± 0.029 eV per atom, by high-temperature calorimetry, taken here to be of the form with space group Fddd (Topor and Kleppa, Metallurgical Transactions A, 1986).", "The measured bulk modulus is 148.9 GPa, at room temperature, from the elastic constants, on a single crystal (assessed by Ravindran et al., Journal of Applied Physics, 1998).", "The measured isotropic shear modulus is 116.9 GPa, at room temperature, from the elastic constants, on a single crystal (assessed by Ravindran et al., Journal of Applied Physics, 1998).", "The measured isotropic Young's modulus is 278.1 GPa, at room temperature, from the elastic constants, on a single crystal (assessed by Ravindran et al., Journal of Applied Physics, 1998).", "The measured isotropic Poisson's ratio is 0.188, at room temperature, from the elastic constants, on a single crystal (assessed by Ravindran et al., Journal of Applied Physics, 1998).", "The measured hardness is 8.5 GPa, a Vickers hardness (quoted by Gild et al., arXiv:1902.01033, 2019).", "The measured longitudinal speed of sound is 8.63 km/s, at room temperature, from the elastic constants, on a single crystal (assessed by Ravindran et al., Journal of Applied Physics, 1998).", "The measured transverse speed of sound is 5.34 km/s, at room temperature, from the elastic constants, on a single crystal (assessed by Ravindran et al., Journal of Applied Physics, 1998).", "The measured resistivity is 12 μΩ cm, at an unstated temperature, by four-point probe, on a film (Cleary et al., Journal of the Optical Society of America B, 2010).", "The measured Sommerfeld coefficient is 3.35 mJ/K² per mole of formula units, from 1.6 to 22 K, from the heat capacity, on a single crystal (Affronte et al., Physical Review B, 1996).", "The measured work function is 4.53 eV, on a bulk sample, the higher of two measurements, the other being 4.10 eV (quoted by Drummond, 1999).", "The measured elastic constants are C₁₁ = 320.4 GPa, C₁₂ = 29.3 GPa, C₁₃ = 86 GPa, C₃₃ = 413.2 GPa, C₄₄ = 75.8 GPa and C₆₆ = 117.5 GPa, at room temperature, on a single crystal (quoted by Ravindran et al., Journal of Applied Physics, 1998). In this crystal's measurements the axes have been renamed where needed, so that a, b and c should be those of about 4.80, 8.27 and 8.55 Å. The papers and the calculated cell may name them otherwise.", "A measured enthalpy of formation is usually for about 298 K, and from the elements in their standard states. It includes zero-point motion and the heat that the compound and its elements take up from 0 K, which a calculated formation energy leaves out.", "Measured: Sommerfeld coefficient 1.12 mJ/(K² mol of atoms) (from 1.6 to 22 K, from the heat capacity, on a single crystal).", "Measured: Sommerfeld coefficient 1.12 mJ/(K²·mol of atoms) (face-centred orthorhombic, single crystal, low-temperature heat capacity).", "Measured: band gap 0 eV (face-centred orthorhombic, a metal, no gap).", "Measured: density 4 g/cm³ (300 K).", "Measured: density 3.9 g/cm³ (orthorhombic).", "Measured: density 4.04 g/cm³ (C54).", "Measured: formation enthalpy -171 kJ/mol (solute-solvent drop calorimetry).", "Measured: formation enthalpy -170 kJ/mol (give or take 0.029, by high-temperature calorimetry).", "Measured: formation enthalpy -42.9 kcal/mol, or -0.62 eV/atom (orthorhombic).", "Measured: volume 14.14 Å³/atom (diffraction)."], "structure": {"origin_choice": 2, "cell": {"a": 4.779, "b": 8.24, "c": 8.514}, "sites": [["Ti", "8a", 0.125, 0.125, 0.125], ["Si", "16f", 0.125, 0.4624, 0.125]], "relaxed_in": "r²SCAN", "before_relaxation": {"source": "a measured one from the Crystallography Open Database", "space_group": "Fddd", "origin_choice": 2, "cell": {"a": 4.8, "b": 8.268, "c": 8.552}, "sites": [["Ti", "8a", 0.125, 0.125, 0.125], ["Si", "16f", 0.125, 0.4617, 0.125]]}}, "notes_on_the_results": {"notes": ["The crystal lies 23 meV per atom above another structure of this formula, one from the Materials Project in space group Cmcm. That structure has a formation energy of −0.547 eV per atom and 14.2 Å³ per atom, and is listed with 6 atoms in its primitive cell. On its own mesh of k-points, that structure's gap is zero in r²SCAN. The Materials Project or the COD lists a sample in that space group.", "The relaxed crystal is itself among the listed phases, one from the Materials Project, and the Materials Project or the COD lists a sample in its space group.", "No lower state came from starting with parallel spins."]}, "run_times": {"relaxation_and_ground_state": ["r²SCAN single point, 5 runs (6 atoms): from 2 s (360 k-points, light settings) to 23 s (360 k-points, spin-polarised, light settings) on 4 vCPUs, summing to 49 s.", "r²SCAN relaxation (6 atoms, 8×8×8 k-mesh, 7 steps): 18 s on 4 vCPUs (AMD EPYC).", "r²SCAN single point with band energies (6 atoms, 8×8×8 k-mesh, bands at 428 k-points): 3 s on 16 vCPUs (AMD EPYC).", "Together these used 5.3 vCPU-minutes."]}}